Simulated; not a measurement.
{"series": "adsorption of a growth species, as the face changes (reaction: InCH₃(g) → InCH₃*; crystal: Si; cover: none)", "what_changes": "the face", "about": "These values are gathered from the members' own records, and the series may have further members that aren't given here. A pair of members is compared in the methods that have both. The methods disagree on it if two put it in opposite orders, each by more than any stated margin, and it's otherwise too close to tell if one is within that margin. Signs are counted likewise. A percentage is null where the mean size is within the margin. Agreement between methods doesn't show that they're right.", "quantities": [{"quantity": "the adsorption energy, in eV", "methods_and_checks": ["Plane-wave PAW DFT on slabs in the DFT code, with no zero-point terms. A learned potential proposed the structures, r²SCAN+rVV10 converged them, and any other method is a single point on those. This sort of step hasn't been checked against measurements. Where 17 of our saddles' energies from the gas were set against experiments, mostly for small molecules on silicon and metals, r²SCAN+rVV10 was off by 0.38 eV on average (70% of their mean size), and too low in 16. On the same structures the error was 0.30 eV (55%) in rev-vdW-DF2, 0.28 eV (51%) in RPBE. RPBE has no dispersion term, so can put a state that dispersion binds, as it does a large adsorbed molecule, far too high. The methods' agreement is therefore also counted without it."], "members": [{"member": "(001)-2×1", "r²SCAN+rVV10": -2.33, "HSE06-D3(BJ)": -2.3, "rev-vdW-DF2": -1.96, "RPBE": -1.45}, {"member": "(111)-2×2 with adatoms", "note": "Its own record lists a doubt.", "r²SCAN+rVV10": -2.03, "HSE06-D3(BJ)": -2.18, "rev-vdW-DF2": -1.68, "RPBE": -1.21}], "agreement": {"margin": 0.03, "all methods but RPBE": {"on_each_member's_sign": {"agree": 2, "disagree": 0}, "on_each_pair's_order": {"agree": 1, "disagree": 0}}, "all methods": {"on_each_member's_sign": {"agree": 2, "disagree": 0}, "on_each_pair's_order": {"agree": 1, "disagree": 0}}, "HSE06-D3(BJ) against r²SCAN+rVV10": {"on_each_member's_sign": {"agree": 2, "disagree": 0}, "on_each_pair's_order": {"agree": 1, "disagree": 0}, "mean_difference": -0.06, "mean_absolute_difference_as_percent_of_the_mean_size": 4.1, "mean_absolute_difference_in_changes_between_members_as_percent_of_their_mean_size": 60.0}, "rev-vdW-DF2 against r²SCAN+rVV10": {"on_each_member's_sign": {"agree": 2, "disagree": 0}, "on_each_pair's_order": {"agree": 1, "disagree": 0}, "mean_difference": 0.36, "mean_absolute_difference_as_percent_of_the_mean_size": 16.5, "mean_absolute_difference_in_changes_between_members_as_percent_of_their_mean_size": 6.7}, "RPBE against r²SCAN+rVV10": {"on_each_member's_sign": {"agree": 2, "disagree": 0}, "on_each_pair's_order": {"agree": 1, "disagree": 0}, "mean_difference": 0.85, "mean_absolute_difference_as_percent_of_the_mean_size": 39.0, "mean_absolute_difference_in_changes_between_members_as_percent_of_their_mean_size": 20.0}}}]}